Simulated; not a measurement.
{"material": "amorphous Si₆₄Sc₂₇Y₉ oxide", "family": "silicate, aluminate and oxynitride glasses", "design": {"Al": 0, "Mg": 0, "Sr": 0, "La": 0, "Y": 9, "Sc": 27, "Ta": 0, "Ti": 0, "nitrogen": 0}, "nominal_atomic_percent": {"Si": 22.7, "Sc": 9.57, "Y": 3.19, "O": 64.54}, "method": "A learned potential (a NEP fitted to r²SCAN) cooled 16 melts of about 401 atoms from 3912 K at 7 K/ps in LAMMPS. Anions were kept from pairing in the melts, and any percentage of N in the name is of the anions. The densities and neighbours are the potential's, at 300 K, over the 16 that stayed amorphous. The mean coordination counts the anions around a cation, which lie within 2.75 Å of Sc, 2.1 Å of Si and 3 Å of Y. The neighbours are counted in the same way. The rest are means over small cells, which the potential quenched faster. r²SCAN in the DFT code relaxed the atoms without spin, in a cell whose volume the potential had set, and HSE06 was run on the result. A gap lies between a cell's highest filled and lowest empty levels at Γ, so tail and defect states count. The formation energy is from the elements' crystals and O₂ and N₂ molecules, with no correction. The quench is many orders of magnitude faster than any real melt's, and the glass has no hydrogen or pores, so a deposited film may be denser or lighter. This composition may crystallise or unmix when it is really melted.", "check_against_measurements": {"summary": "This method's density was compared with 56 measurements on bulk silicate, aluminate and oxynitride glasses, of which 23 were new after the potential's last refit. It was 4% low on average and 11% low at worst, in the only glass with Ta, and a change between two glasses was off by 3.7% (root mean square). Only one glass had Ti, and every one with nitrogen also had Mg, Sr, Sc, Y or La. The number density is the same quantity over the known mean mass, so it has the same errors. No deposited film was compared, and nor was any gap, formation energy or coordination number.", "properties": {"density": {"bar": "met", "least_change_taken_as_resolved": "8%"}, "number density": {"bar": "met", "least_change_taken_as_resolved": "8%"}}}, "density_g_per_cm3": {"mean": 2.828, "standard_error": 0.011}, "atoms_per_nm3": {"mean": 71.435, "standard_error": 0.278}, "mean_coordination": {"mean": 4.637, "standard_error": 0.007}, "formation_energy_ev_per_atom": {"mean": -3.178, "standard_error": 0.008}, "r2scan_gap_ev": {"mean": 4.498, "standard_error": 0.144}, "hse06_gap_ev": {"mean": 5.866, "standard_error": 0.134}, "each_glass_density_g_per_cm3": [2.848, 2.877, 2.866, 2.814, 2.887, 2.848, 2.801, 2.766, 2.842, 2.839, 2.835, 2.879, 2.765, 2.829, 2.813, 2.745], "neighbours": {"Sc": {"O": {"number": 5.527, "distance_angstrom": 2.147}}, "Si": {"O": {"number": 4.004, "distance_angstrom": 1.631}}, "Y": {"O": {"number": 6.463, "distance_angstrom": 2.366}}}, "small_cells": {"asked": 6, "relaxed": 6, "with_hse06": 6, "whose_relaxation_ended_early": 0, "with_crystalline_order": 0}, "run_times": ["a learned potential's quench at 7 K/ps in LAMMPS, 4 melts to a run, 4 runs (398 to 403 atoms): 3,830 to 3,893 s each on 4 vCPUs (AMD EPYC).", "a learned potential's quench of 6 small cells in LAMMPS (79 atoms): 213 s on 4 vCPUs (AMD EPYC).", "r²SCAN relaxation, 6 runs (79 atoms): 26 to 75 s each on 16 vCPUs (Intel Xeon).", "r²SCAN single point, 6 runs (79 atoms): 6 to 10 s each on 16 vCPUs (Intel Xeon).", "HSE06 single point, 6 runs (79 atoms): 14 to 31 s each on 16 vCPUs (Intel Xeon)."]}